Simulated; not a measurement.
{"formula": "SrPt3Si2", "space_group": "P6_3/mmc", "property": "optical response and colour of a metal", "method": {"name": "r²SCAN", "program": "dft", "known_error": "In our tests on 21 metals, its reflectance near 633 nm missed the measured one by 4 percentage points in the median, but by 19 to 28 in copper, TiN and AuAl₂, and in an earlier test by 38 in VN."}, "notes": ["The spectrum is that of independent particles, without local fields or spin–orbit coupling. The free electrons' damping isn't calculated, but taken as 0.1 eV. The transitions between bands are smeared by 0.1 eV, and their lifetimes, which would smooth peaks and dips, are left out.", "The lowest plasmon is taken as the first energy at which ε₁ rises through zero with an ε₂ under 2, or under 5 if that zero is sharp. The strongest peak of energy loss can lie far higher. Over 8 eV ε₁ often grazes zero, so the plasmon can be many eV wide, and another zero could have counted. Its energy hasn't been tested against measurement."], "caution": "The crystal's structure or ground state is in some doubt; see the notes after the results.", "values": {"unscreened_plasma_energy_of_free_electrons_eV": 5.58, "least_unscreened_plasma_energy_over_polarisations_eV": 1.4, "polarisation_of_plasmon_and_onset": "across c", "lowest_plasmon_eV": 15.98, "interband_onset_eV": null, "reflectance_percent": {"450 nm": 40, "550 nm": 60, "633 nm": 60, "650 nm": 63}, "permittivity_at_633_nm": {"ε1": -0.82, "ε2": 8.5}, "dip_in_reflectance": {"wavelength_nm": 420, "reflectance_percent": 35}, "interband_ε2": {"0.5 eV": 41, "0.75 eV": 38, "1 eV": 18, "1.25 eV": 14, "1.5 eV": 13, "2 eV": 8.5, "3 eV": 7.9, "5 eV": 6.6}, "plasmonic_quality_−ε1/ε2_at_633_nm": 0.1, "colour_CIELAB": {"L*": 81, "a*": -9, "b*": 16, "C*": 18}, "sunlight_absorbed_by_an_opaque_piece_percent": 40, "daylight_through_a_10_nm_film_percent": 32, "width_of_hyperbolic_range_eV": 1.57, "absorption_of_a_small_sphere_in_water_um2_per_um3": {"400 to 700 nm": 24, "700 to 1350 nm": 3.0}, "mean_interband_ε2_from_800_to_2500_nm": 22}, "structure": {"cell": {"a": 4.19, "c": 14.657}, "sites": [["Sr", "2b", 0, 0, 0.25], ["Pt", "2a", 0, 0, 0], ["Pt", "4f", "1/3", "2/3", 0.0929], ["Si", "4f", "1/3", "2/3", 0.5862]], "relaxed_in": "r²SCAN", "starting_structure": "a calculated one from the Alexandria database"}, "ground_state": {"method": "r²SCAN", "program": "dft", "energy_above_hull_meV_per_atom": 77, "magnetic_order": "none"}, "notes_on_the_results": {"notes": ["A reflectance is a flat surface's at normal incidence, and the colour is that of its mirror reflection in daylight. They and ε are means over polarisations. The film is free-standing, and the sunlight is AM1.5G. The sphere is far smaller than the wavelength, and a value for a range is a mean over photon energy. The dip is the lowest clear local minimum from 390 to 750 nm, and its place is only rough.", "The crystal is so anisotropic that the film is calculated from the whole tensor of ε, and not from its mean. The film's value is the daylight that passes through flat grains which are much wider than the wavelength, averaged over all their orientations, for unpolarised light that falls face on. A single crystal 10 nm thick would pass 30 to 39%, depending on its orientation. A film whose grains are far smaller than its thickness would pass 33%, by Bruggeman's effective medium. We haven't tested either model of the grains against a measured film, and grains of a size between them can give a value outside both.", "The free electrons' plasma energy is 5.58 eV (6.8 across c and 1.4 along c). The plasmon is given for light polarised across c, where the crystal conducts best. That polarisation's ε₁ first rises through zero at 2.93 eV, but with an ε₂ of 5.8 that is too damped to count as a plasmon. The lowest zero that is sharp, or has little loss, is the plasmon at 15.98 eV.", "Up to 8 eV, the mean ε₂ of the transitions between bands has local peaks of 48 at 0.4 eV, 13 at 2.2 eV and 10 at 3.2 eV. For light polarised across c, the ε₂ of the transitions between bands is already over 1 at 0.3 eV, the lowest energy that is looked at, so no onset is given. A clear window, in which it stays under 1 just above the plasmon, is looked for only where the plasmon lies under 5 eV.", "At 633 nm, by axis, ε is −9.7 + 8.0i across c and 17 + 9.4i along c. Depending on the polarisation, it reflects 70% across c and 41% along c, a contrast of 29 points.", "Between 0.5 and 5 eV, a small sphere of it in water absorbs with its most prominent peak at 2.67 eV, where its cross-section for each volume is 43 μm² per μm³ and ε is −3.1 + 4.9i for the polarisation that absorbs most. By 5 eV that cross-section has risen further, to 65. The sphere's plasmon needs ε₁ near −3.5 and a small ε₂.", "From 0.42 eV to 1.99 eV the crystal is hyperbolic: ε₁ is negative for one polarisation and positive for another, and in both larger in size than ε₂. The loss matters least at 0.56 eV, where ε is −125 + 73i across c and 9.9 + 4.7i along c. Its lower end is set by the positive ε₁, and just beyond it ε is 6.3 + 6.4i along c. Its upper end is set by the negative ε₁, and just beyond it ε is −8.3 + 8.3i across c.", "The remaining notes are on the crystal's structure and ground state.", "Another structure of this formula, one from Alexandria in space group P6/mmm, lies 10 meV per atom below the crystal."]}, "run_times": {"this_property": ["r²SCAN single point with independent-particle optics (12 atoms, 363 k-points, 179 bands, k·p interpolation between the k-points): 2.2 min on 4 vCPUs (Intel Xeon)."]}}